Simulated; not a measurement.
{"formula": "SrAsSe2F", "space_group": "P4/nmm", "property": "large polarons", "method": {"name": "r²SCAN+rVV10, by Fröhlich's model and Feynman's solution of it, from the band masses, the Born charges and the vibrations at Γ, with the response to a field in r²SCAN", "program": "dft", "known_error": "In our tests on six simple semiconductors and halides, the electrons' coupling lay within 20% of the value that follows from measurements in five (listed by Devreese, arXiv:cond-mat/0004497) and was half of it in CuCl (whose measured phonon we took from memory), and holes, edges of d or f bands and compounds of Pb, Bi or Po weren't tested."}, "caution": "Some of these results are doubtful; see the notes after them.", "structure": {"origin_choice": 2, "cell": {"a": 3.935, "c": 14.116}, "sites": [["Sr", "2c", 0.25, 0.25, 0.1041], ["As", "2c", 0.25, 0.25, 0.6311], ["Se", "2c", 0.25, 0.25, 0.3962], ["Se", "2c", 0.25, 0.25, 0.7973], ["F", "2a", 0.75, 0.25, 0]], "relaxed_in": "r²SCAN+rVV10", "starting_structure": "a calculated one from the Alexandria database"}, "values": {"electron_frohlich_coupling": null, "electron_polaron_binding_meV": null, "electron_polaron_mass_m_e": null, "hole_frohlich_coupling": null, "hole_polaron_binding_meV": null, "hole_polaron_mass_m_e": null, "mean_longitudinal_polar_phonon_meV": null}, "ground_state": {"method": "r²SCAN+rVV10", "program": "dft", "energy_above_hull_meV_per_atom": 58, "magnetic_order": "none"}, "notes_on_the_results": {"notes": ["A vibration at Γ is imaginary, at 214i cm⁻¹, so the crystal would distort. That vibration's kinetic energy is 50% As and 50% Se. The model can't be solved with that vibration. ε∞, which doesn't depend on the vibrations, is 48.88.", "The remaining notes are on the crystal's structure and ground state.", "In r²SCAN+rVV10, a gap as narrow as this crystal's is often half the real one, or less."]}, "run_times": {"this_property": ["r²SCAN+rVV10 finite-difference Γ-point phonons with their ground state (10 atoms, 196 k-points): 35 s on 16 vCPUs (AMD EPYC).", "r²SCAN DFPT permittivity and Born charges with their ground state (10 atoms, 196 k-points, 1,875-point k-mesh for the density and further k-points of its own for the field's response): 2.8 min on 16 vCPUs (Intel Xeon).", "r²SCAN+rVV10 single point with band energies (10 atoms, 128 k-points, bands at 197 k-points): 16 s on 16 vCPUs (Intel Xeon).", "r²SCAN+rVV10 single point with band energies, 3 runs (10 atoms, 128 k-points): from 13 s (bands at 1 k-point) to 18 s (bands at 17 k-points) on 4 vCPUs (Intel Xeon), summing to 46 s.", "Together these used 62 vCPU-minutes."]}}